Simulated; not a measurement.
{"material": "amorphous SiO₂/largely crystalline HfO₂ with an oxide layer of 75% Y and 25% Ta", "family": "dipole layers between amorphous silica and largely crystalline hafnia", "design": {"dopant": "Y", "codopant": "Ta", "share": 25}, "added_cations_1e14_per_cm2": {"Ta": 1.81, "Y": 5.44}, "method": "Learned potentials made this structure. NEP89 quenched the two films, and PET-MAD relaxed them, and then, with every mass set to 25 u, melted the middle of the stack at 5000 K, held it at 3200 K for 4.5 ps, cooled it to 1400 K in 9 ps and then to 100 K, and relaxed it. r²SCAN at 500 eV (PAW, Γ point, dipole correction) then relaxed it for up to 12 steps, towards 0.12 eV/Å. Atoms tagged 0 stayed where the potentials put them, and those tagged 2 moved as one body. The undoped stacks' and crystalline oxides' values were calculated beforehand in the DFT code, with the same PAW files. A threshold shift is the vacuum step of a blank, which is the same stack with a layer of HfO₂, less this stack's.", "check_against_measurements": "This method missed its check: for six elements, differences between mean shifts were 0.32 V off, where 0.25 was allowed and predicting no change gives 0.44. That supports a large change's direction, and not its size. The other quantities are unchecked. Measured with Y alone, in other stacks: −0.14 V for 0.1 nm of its oxide, and −0.22 V for 0.7 nm (Zheng et al., IEEE Transactions on Electron Devices, 2022).", "limits": "There is no silicon channel, gate metal or fixed charge, and the layer was put at the interface by hand. The potentials have no explicit long-range electrostatics. PET-MAD's energies favour large dipoles more than r²SCAN's do, so it probably exaggerates differences between layers. The slab's free faces can set its gap. The melt's height is fixed by an assumed volume for each oxide, which the added thickness mostly repeats.", "note": "This is one small glass. Its step scatters from glass to glass by 0.6 to 1.2 V, depending on the layer, so only the mean of many is a prediction. A state's shares are as the DFT code divides it among the atoms, and another division would give other shares.", "zero_of_the_shifts": "The blank only adds HfO₂ to HfO₂, which should shift nothing, yet its vacuum step lies 0.26 ± 0.05 V from that of the stack with no layer, for an unknown cause. So the zero of these shifts is unsure by about that much, and those from the blank were mostly more negative than the measured ones. This layer's mean shift is negative from the blank and positive from the stack with no layer, so the calculation doesn't show which way it moves a threshold.", "threshold_shift_of_all_cells_V": {"mean": -0.205, "standard_error": 0.072, "cells": 128, "mean_from_the_stack_with_no_layer": 0.06}, "r2SCAN": {"vacuum_step_hafnia_less_silica_eV": -0.561, "slab_gap_eV": 3.792, "highest_filled_state_shares": {"Si": 0.0, "O": 0.95, "Hf": 0.05, "Y": 0.0, "Ta": 0.0}, "lowest_empty_state_shares": {"Si": 0.01, "O": 0.4, "Hf": 0.42, "Y": 0.05, "Ta": 0.12}, "threshold_shift_V": -0.919, "largest_force_left_eV_per_angstrom": 0.09, "dopants": {"Ta": {"effective_coordination_number": 5.39, "oxygen_bond_angstrom": 1.969, "share_of_its_oxygens_on_Si": 0.25, "share_of_its_oxygens_on_Hf": 0.67}, "Y": {"effective_coordination_number": 5.47, "oxygen_bond_angstrom": 2.302, "share_of_its_oxygens_on_Si": 0.44, "share_of_its_oxygens_on_Hf": 0.63}}, "Si_O_Si_bridges": 40, "oxygens_on_one_Si": 16, "O_O_bonds": 0}, "structure_from_the_learned_potentials": {"cell_angstrom": [10.5, 10.5, 29.0], "elements": "Si O Si O O O O O O Si O O Si O O O Si O O O Si O O O Si O O O O O Si O Si Si Si Si Si Si O O O O O Si Si O O O Si O O Si O Si Si O O Si O Si O O O O Si O O O O O Si O O Hf O O O O O O O O Hf Hf O Hf O O Hf O O O O O O O O O Hf Hf Hf Hf Hf Hf Hf O Hf O O O O O Hf Hf Hf Hf O O O Hf O O O Hf O O O Hf O O O O O Hf Hf O O O O Hf O Hf O O Y Y O Ta O O Ta O O O Y O O Y O O O Y O O Y O", "tags": "0010100110000100011111110000010100001110001101101101011001100100011011102112212211121121212121122212121112211112112122112222112222121221121212211111111111111111111111", "positions_angstrom": [[4.132, 8.754, 5.81], [2.688, 8.373, 5.108], [7.359, 8.02, 11.297], [7.721, 10.191, 6.171], [8.642, 8.933, 11.995], [3.812, 10.216, 6.418], [1.936, 1.716, 5.928], [4.987, 1.621, 9.943], [3.331, 9.376, 11.914], [5.612, 3.394, 6.522], [0.353, 2.418, 8.018], [10.269, 0.332, 6.524], [8.254, 7.881, 8.346], [9.299, 2.804, 10.201], [8.756, 3.938, 7.781], [3.432, 5.638, 8.228], [9.342, 2.672, 8.612], [3.382, 3.347, 9.941], [1.645, 5.372, 12.247], [7.988, 3.186, 12.508], [4.278, 8.2, 11.254], [5.599, 4.296, 10.743], [0.369, 7.972, 16.239], [1.415, 6.014, 9.677], [0.407, 1.832, 6.48], [3.043, 1.366, 8.198], [9.001, 9.326, 8.328], [4.945, 4.82, 6.099], [0.233, 7.231, 5.43], [0.618, 9.978, 12.256], [9.237, 6.753, 5.868], [3.472, 7.77, 9.862], [8.638, 3.799, 6.154], [2.546, 6.866, 8.853], [3.883, 5.871, 6.673], [1.753, 7.31, 5.956], [0.66, 5.951, 11.115], [6.702, 9.819, 14.975], [2.321, 0.909, 10.685], [9.83, 2.774, 5.653], [2.514, 5.866, 5.778], [5.71, 3.415, 8.126], [1.859, 6.156, 14.988], [3.374, 2.083, 14.108], [7.04, 8.724, 5.952], [10.469, 2.921, 12.654], [2.782, 3.661, 14.161], [8.46, 1.379, 8.134], [5.126, 3.27, 9.649], [7.902, 8.94, 15.631], [4.424, 7.41, 6.698], [10.23, 8.567, 12.305], [5.634, 8.903, 5.148], [1.257, 7.697, 14.883], [9.308, 3.547, 11.652], [9.16, 6.843, 7.491], [8.917, 5.226, 5.44], [3.345, 1.698, 9.729], [0.254, 7.531, 11.219], [3.354, 1.25, 6.629], [6.888, 8.104, 7.474], [0.025, 7.863, 13.76], [7.098, 3.296, 5.857], [4.581, 2.198, 6.118], [8.854, 0.055, 7.284], [2.372, 1.078, 13.283], [5.867, 8.725, 14.049], [1.863, 7.658, 7.575], [7.938, 7.485, 9.872], [5.862, 8.684, 11.014], [2.204, 0.028, 12.053], [8.114, 7.74, 5.205], [9.226, 1.615, 23.837], [0.824, 4.892, 17.481], [5.364, 6.079, 19.037], [6.417, 1.612, 23.888], [9.227, 5.117, 23.835], [8.057, 8.628, 20.254], [1.487, 3.364, 22.076], [3.982, 8.613, 23.838], [9.362, 8.427, 18.142], [0.571, 9.81, 19.519], [3.729, 5.088, 15.605], [0.021, 10.362, 23.464], [6.705, 2.107, 16.583], [3.736, 6.807, 19.667], [3.977, 1.62, 23.833], [5.01, 2.941, 18.779], [7.854, 1.614, 22.365], [10.101, 0.78, 15.679], [4.018, 6.863, 21.879], [2.542, 1.7, 20.342], [9.233, 8.615, 23.838], [2.785, 1.922, 17.981], [2.777, 5.187, 20.219], [3.974, 5.117, 23.839], [6.416, 5.113, 23.889], [4.012, 3.37, 21.879], [4.841, 1.508, 17.2], [5.271, 6.864, 23.464], [8.786, 7.276, 16.33], [2.606, 5.115, 22.363], [9.447, 3.231, 19.767], [0.944, 8.323, 18.187], [8.843, 6.883, 19.565], [6.737, 3.364, 22.075], [0.024, 6.864, 23.46], [4.806, 2.24, 13.448], [10.268, 1.55, 18.148], [8.423, 1.577, 20.231], [0.786, 3.751, 19.118], [9.263, 3.363, 21.881], [1.257, 1.361, 16.735], [3.152, 3.367, 19.394], [7.854, 5.114, 22.364], [2.767, 10.48, 19.394], [9.266, 10.362, 21.88], [1.168, 5.114, 23.886], [8.534, 3.428, 17.958], [9.079, 10.246, 19.498], [1.167, 1.613, 23.892], [6.423, 8.615, 23.89], [6.74, 10.363, 22.072], [5.267, 3.364, 23.462], [8.718, 2.808, 15.106], [7.383, 6.311, 15.051], [6.742, 6.865, 22.078], [5.274, 10.362, 23.463], [1.49, 10.364, 22.076], [4.017, 10.361, 21.881], [8.05, 0.301, 17.845], [9.267, 6.865, 21.878], [5.249, 4.04, 16.226], [2.61, 8.615, 22.364], [2.603, 1.614, 22.365], [5.518, 10.302, 16.012], [2.847, 7.468, 17.899], [1.493, 6.866, 22.07], [2.822, 8.623, 20.196], [0.017, 3.363, 23.465], [2.412, 8.771, 14.774], [7.859, 8.614, 22.366], [1.174, 8.612, 23.887], [2.008, 9.987, 17.424], [3.866, 8.825, 16.346], [9.309, 1.256, 13.668], [4.466, 10.412, 18.368], [8.648, 1.787, 16.854], [7.133, 6.844, 12.371], [3.33, 1.488, 15.637], [5.992, 6.793, 13.937], [8.288, 4.958, 20.131], [4.626, 6.867, 15.53], [0.91, 3.287, 16.154], [0.514, 4.427, 14.26], [9.985, 5.549, 16.044], [7.878, 6.367, 17.868], [6.599, 3.111, 14.348], [2.831, 4.733, 17.448], [7.301, 0.605, 14.183], [0.257, 6.441, 18.848], [3.854, 4.728, 12.014], [4.359, 6.928, 12.259], [9.759, 5.099, 11.31], [6.493, 4.532, 18.046], [5.172, 5.009, 13.798]]}, "structure_after_r2SCAN": {"cell_angstrom": [10.5, 10.5, 29.0], "elements": "Si O Si O O O O O O Si O O Si O O O Si O O O Si O O O Si O O O O O Si O Si Si Si Si Si Si O O O O O Si Si O O O Si O O Si O Si Si O O Si O Si O O O O Si O O O O O Si O O Hf O O O O O O O O Hf Hf O Hf O O Hf O O O O O O O O O Hf Hf Hf Hf Hf Hf Hf O Hf O O O O O Hf Hf Hf Hf O O O Hf O O O Hf O O O Hf O O O O O Hf Hf O O O O Hf O Hf O O Y Y O Ta O O Ta O O O Y O O Y O O O Y O O Y O", "tags": "0010100110000100011111110000010100001110001101101101011001100100011011102112212211121121212121122212121112211112112122112222112222121221121212211111111111111111111111", "positions_angstrom": [[4.132, 8.754, 5.81], [2.688, 8.373, 5.108], [7.337, 8.078, 11.251], [7.721, 10.191, 6.171], [8.619, 9.008, 11.903], [3.812, 10.216, 6.418], [1.936, 1.716, 5.928], [4.959, 1.675, 9.96], [3.32, 9.47, 11.827], [5.612, 3.394, 6.522], [0.353, 2.418, 8.018], [10.269, 0.332, 6.524], [8.254, 7.881, 8.346], [9.312, 2.803, 10.181], [8.756, 3.938, 7.781], [3.432, 5.638, 8.228], [9.342, 2.672, 8.612], [3.354, 3.395, 9.897], [1.59, 5.522, 12.223], [7.929, 3.405, 12.319], [4.264, 8.268, 11.217], [5.554, 4.387, 10.697], [0.453, 8.232, 16.085], [1.412, 6.011, 9.636], [0.407, 1.832, 6.48], [3.043, 1.366, 8.198], [9.001, 9.326, 8.328], [4.945, 4.82, 6.099], [0.233, 7.231, 5.43], [0.58, 10.05, 12.18], [9.237, 6.753, 5.868], [3.463, 7.783, 9.846], [8.638, 3.799, 6.154], [2.546, 6.866, 8.853], [3.883, 5.871, 6.673], [1.753, 7.31, 5.956], [0.636, 6.048, 11.051], [6.752, 10.045, 14.737], [2.255, 0.955, 10.607], [9.83, 2.774, 5.653], [2.514, 5.866, 5.778], [5.71, 3.415, 8.126], [1.82, 6.264, 14.954], [3.33, 2.232, 13.904], [7.04, 8.724, 5.952], [10.446, 3.048, 12.533], [2.724, 3.79, 13.981], [8.46, 1.379, 8.134], [5.099, 3.318, 9.64], [8.026, 9.215, 15.303], [4.424, 7.41, 6.698], [10.198, 8.634, 12.197], [5.634, 8.903, 5.148], [1.281, 7.819, 14.741], [9.292, 3.674, 11.542], [9.16, 6.843, 7.491], [8.917, 5.226, 5.44], [3.324, 1.747, 9.714], [0.234, 7.635, 11.082], [3.354, 1.25, 6.629], [6.888, 8.104, 7.474], [0.017, 7.898, 13.633], [7.098, 3.296, 5.857], [4.581, 2.198, 6.118], [8.854, 0.055, 7.284], [2.295, 1.185, 13.164], [5.834, 8.887, 13.968], [1.863, 7.658, 7.575], [7.919, 7.479, 9.858], [5.844, 8.74, 10.951], [2.167, 0.091, 11.977], [8.114, 7.74, 5.205], [9.261, 1.978, 23.55], [0.922, 5.307, 17.317], [5.358, 6.281, 18.741], [6.452, 1.975, 23.601], [9.262, 5.48, 23.548], [8.082, 9.0, 19.985], [1.522, 3.726, 21.789], [4.017, 8.976, 23.552], [9.445, 8.794, 17.922], [0.619, 10.218, 19.294], [3.67, 5.21, 15.423], [0.056, 10.724, 23.177], [6.849, 2.435, 16.263], [3.788, 7.12, 19.385], [4.012, 1.982, 23.546], [5.227, 3.245, 18.57], [7.889, 1.977, 22.078], [10.256, 1.077, 15.494], [4.053, 7.225, 21.592], [2.649, 2.082, 20.063], [9.267, 8.978, 23.551], [2.952, 2.306, 17.734], [2.812, 5.534, 19.949], [4.009, 5.48, 23.552], [6.451, 5.476, 23.602], [4.046, 3.733, 21.592], [4.969, 1.861, 16.935], [5.306, 7.226, 23.177], [8.855, 7.587, 16.163], [2.64, 5.478, 22.076], [9.457, 3.593, 19.506], [1.032, 8.701, 18.037], [8.896, 7.25, 19.356], [6.772, 3.727, 21.788], [0.058, 7.227, 23.173], [4.698, 2.441, 13.121], [10.327, 1.905, 17.969], [8.423, 1.932, 19.947], [0.767, 4.145, 18.88], [9.298, 3.725, 21.594], [1.362, 1.693, 16.612], [3.391, 3.733, 19.16], [7.888, 5.477, 22.077], [2.945, 10.831, 19.199], [9.301, 10.725, 21.593], [1.202, 5.477, 23.599], [8.565, 3.774, 17.686], [9.135, 10.611, 19.239], [1.201, 1.976, 23.605], [6.458, 8.978, 23.603], [6.775, 10.726, 21.785], [5.301, 3.727, 23.175], [8.847, 3.038, 14.81], [7.338, 6.512, 15.049], [6.777, 7.228, 21.791], [5.309, 10.725, 23.176], [1.525, 10.727, 21.789], [4.051, 10.723, 21.594], [8.132, 0.632, 17.536], [9.301, 7.228, 21.591], [5.031, 3.935, 16.018], [2.644, 8.978, 22.078], [2.638, 1.977, 22.078], [5.625, 10.598, 15.79], [2.888, 7.762, 17.627], [1.528, 7.228, 21.783], [2.804, 8.936, 19.894], [0.052, 3.725, 23.178], [2.454, 8.855, 14.511], [7.893, 8.977, 22.079], [1.208, 8.975, 23.6], [2.122, 10.313, 17.227], [3.91, 9.119, 16.071], [9.428, 1.328, 13.504], [4.589, 10.751, 18.155], [8.766, 2.13, 16.62], [7.135, 6.93, 12.349], [3.374, 1.608, 15.411], [5.961, 6.924, 13.898], [8.319, 5.322, 19.871], [4.596, 6.99, 15.424], [0.972, 3.619, 16.045], [0.357, 4.571, 14.188], [9.945, 5.825, 15.916], [7.879, 6.772, 17.69], [6.601, 3.158, 14.036], [2.934, 5.017, 17.327], [7.321, 0.811, 13.872], [0.311, 6.821, 18.67], [3.817, 4.802, 11.969], [4.34, 7.028, 12.25], [9.734, 5.207, 11.174], [6.563, 4.874, 17.659], [5.193, 5.123, 13.718]]}, "run_times": ["melt and quench of 2 cells with the learned potential PET-MAD, 64 runs (166 atoms): 3,038 to 5,411 s each on 4 vCPUs (AMD EPYC).", "r²SCAN relaxation, 128 runs (166 atoms): 117 to 782 s each on 16 vCPUs (AMD EPYC, Intel Xeon).", "HSE06 single point, 4 runs (166 atoms): 373 to 841 s each on 16 vCPUs (AMD EPYC, Intel Xeon)."]}